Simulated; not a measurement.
{"formula": "HfTiAs2", "space_group": "P-3m1", "property": "optical response and colour of a metal", "method": {"name": "r²SCAN", "program": "dft", "known_error": "In our tests on 21 metals, its reflectance near 633 nm missed the measured one by 4 percentage points in the median, but by 19 to 28 in copper, TiN and AuAl₂, and in an earlier test by 38 in VN."}, "notes": ["The spectrum is that of independent particles, without local fields or spin–orbit coupling. The free electrons' damping isn't calculated, but taken as 0.1 eV. The transitions between bands are smeared by 0.1 eV, and their lifetimes, which would smooth peaks and dips, are left out.", "A reflectance is a flat surface's at normal incidence, and the colour is that of its mirror reflection in daylight. They and ε are means over polarisations. The film is free-standing and has that mean ε, and the sunlight is AM1.5G. The sphere is far smaller than the wavelength, and a value for a range is a mean over photon energy. The dip is the lowest clear local minimum from 390 to 750 nm, and its place is only rough.", "The lowest plasmon is taken as the first energy at which ε₁ rises through zero with an ε₂ under 2, or under 5 if that zero is sharp. The strongest peak of energy loss can lie far higher. Over 8 eV ε₁ often grazes zero, so the plasmon can be many eV wide, and another zero could have counted. Its energy hasn't been tested against measurement."], "structure": {"cell": {"a": 3.723, "c": 12.367}, "sites": [["Hf", "2d", "1/3", "2/3", 0.1247], ["Ti", "2d", "1/3", "2/3", 0.3897], ["As", "1a", 0, 0, 0], ["As", "1b", 0, 0, 0.5], ["As", "2d", "1/3", "2/3", 0.7386]], "relaxed_in": "r²SCAN", "starting_structure": "a calculated one from the Open Quantum Materials Database"}, "values": {"unscreened_plasma_energy_of_free_electrons_eV": 2.74, "least_unscreened_plasma_energy_over_polarisations_eV": 2.06, "polarisation_of_plasmon_and_onset": "across c", "lowest_plasmon_eV": 19.23, "interband_onset_eV": null, "reflectance_percent": {"450 nm": 40, "550 nm": 47, "633 nm": 49, "650 nm": 49}, "permittivity_at_633_nm": {"ε1": 0.94, "ε2": 16}, "dip_in_reflectance": {"wavelength_nm": 450, "reflectance_percent": 40}, "interband_ε2": {"0.5 eV": 53, "0.75 eV": 43, "1 eV": 37, "1.25 eV": 35, "1.5 eV": 23, "2 eV": 16, "3 eV": 12, "5 eV": 9.3}, "colour_CIELAB": {"L*": 74, "a*": 0, "b*": 6, "C*": 6}, "sunlight_absorbed_by_an_opaque_piece_percent": 46, "daylight_through_a_10_nm_film_percent": 31, "width_of_hyperbolic_range_eV": 0.0, "absorption_of_a_small_sphere_in_water_um2_per_um3": {"400 to 700 nm": 16, "700 to 1350 nm": 5.7}, "mean_interband_ε2_from_800_to_2500_nm": 37}, "ground_state": {"method": "r²SCAN", "program": "dft", "energy_above_hull_meV_per_atom": 4, "magnetic_order": "none"}, "notes_on_the_results": {"notes": ["The free electrons' plasma energy is 2.74 eV (3.0 across c and 2.1 along c). The plasmon is given for light polarised across c, where the crystal conducts best. That polarisation's ε₁ first rises through zero at 0.77 eV, but with an ε₂ of 41 that is too damped to count as a plasmon. The lowest zero that is sharp, or has little loss, is the plasmon at 19.23 eV.", "For light polarised across c, the ε₂ of the transitions between bands is already over 1 at 0.3 eV, the lowest energy that is looked at, so no onset is given. A clear window, in which it stays under 1 just above the plasmon, is looked for only where the plasmon lies under 5 eV.", "At 633 nm, by axis, ε is 1.9 + 14i across c and −1.1 + 19i along c. Depending on the polarisation, it reflects 46% across c and 54% along c, a contrast of 9 points by the unrounded values.", "The absorption of a small sphere of it in water has no strong, clear peak between 0.5 and 5 eV, but rises to 50 μm² per μm³ by 5 eV. The sphere's plasmon needs ε₁ near −3.5 and a small ε₂.", "From 1.73 eV to 2.87 eV, ε₁ is negative for one polarisation and positive for another, and that is the widest of several such stretches. But to count as hyperbolic it has to be larger in size than ε₂ in both, and no such range is 0.05 eV wide. Within that stretch it comes nearest at 2.40 eV, where ε is 3.2 + 11i across c and −3.4 + 15i along c."]}, "run_times": {"this_property": ["r²SCAN single point with independent-particle optics (8 atoms, 576 k-points, 134 bands, k·p interpolation between the k-points): 80 s on 4 vCPUs (AMD EPYC)."]}}